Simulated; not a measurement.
{"formula": "La2SeSF2", "space_group": "P4mm", "property": "large polarons", "method": {"name": "r²SCAN, by Fröhlich's model and Feynman's solution of it, from the band masses, the Born charges and the vibrations at Γ", "program": "dft", "known_error": "In our tests on six simple semiconductors and halides, the electrons' coupling lay within 20% of the value that follows from measurements in five (listed by Devreese, arXiv:cond-mat/0004497) and was half of it in CuCl (whose measured phonon we took from memory), and holes, edges of d or f bands and compounds of Pb, Bi or Po weren't tested."}, "notes": ["Spin–orbit coupling is left out. Where an edge is made of the levels of Se, other than s levels, it can change that carrier's mass severalfold, and the other values change with the mass.", "Masses are in electron masses, at the polar phonons' energy from each band edge, and α is the Fröhlich coupling. The model leaves out short-range forces, which can trap a carrier whatever its α.", "Here k is in the reciprocal vectors of the cell that is given.", "The remaining notes are on the crystal's structure and ground state.", "The gap in r²SCAN is typically 20 to 30% too narrow, by our tests."], "structure": {"cell": {"a": 4.106, "c": 7.08}, "sites": [["La", "1a", 0, 0, 0], ["La", "1b", 0.5, 0.5, 0.4475], ["Se", "1a", 0, 0, 0.5746], ["S", "1b", 0.5, 0.5, 0.8783], ["F", "2c", 0.5, 0, 0.2232]], "relaxed_in": "r²SCAN", "starting_structure": "a calculated one from the Open Quantum Materials Database"}, "values": {"electron_frohlich_coupling": 1.73, "electron_polaron_binding_meV": 67, "electron_polaron_mass_m_e": 0.68, "hole_frohlich_coupling": 3.43, "hole_polaron_binding_meV": 135, "hole_polaron_mass_m_e": null, "mean_longitudinal_polar_phonon_meV": 38}, "ground_state": {"method": "r²SCAN", "program": "dft", "energy_above_hull_meV_per_atom": 14, "magnetic_order": "none"}, "notes_on_the_results": {"notes": ["ε∞ is 5.52 and ε₀ is 17.8, and 1/ε∞ − 1/ε₀, as a mean over directions, is 0.126. The longitudinal polar modes that screen most lie between 33 and 46 meV.", "Electrons, at Γ: the conductivity mass is 0.48, and α uses ⟨√m⟩² = 0.51. Summed over the polar modes, α is 1.73, and with a mean phonon of 38 meV the length √(ħ/2mω) is 14.1 Å. The polaron is bound by 66.9 meV, and its mass is 0.68. By direction and band, the masses run from about 0.37 to 1.1 or more, so one mass stands for them only roughly.", "Holes, at a point near k = (0.05, 0, 0): the conductivity mass is 1.4, and α uses ⟨√m⟩² = 2.1. Summed over the polar modes, α is 3.43, and with a mean phonon of 37 meV the length √(ħ/2mω) is 7.0 Å. The polaron is bound by 135 meV, and its mass is 3.3. With the band's anisotropy, the coupling adds to the polaron's mass, to first order, as α = 4.01 would in a round band. By direction and band, the masses run from about 1.0 to 4.6 or more, so one mass stands for them only roughly. The band is no ellipsoid, and by a rough estimate its warping could change the polaron's mass by over a fifth. So the polaron's mass counts as no value.", "Each band within 0.12 eV of an edge is calculated out to 0.4 Å⁻¹ from it, and interpolated smoothly between the calculated directions. The conductivity mass is from the carriers' mean squared speed in those bands, by Boltzmann's weights. Their kT is set to two fifths of the phonons' energy, so that a parabolic band's current would be carried at that energy.", "For the coupling and the range of masses, a band is taken as a parabola in each direction, which understates α and the polaron's mass where it flattens further out. Where it doesn't reach the phonons' energy, the parabola is fitted where it comes nearest to that, and is rough. In the coupling, a split-off band counts by its Boltzmann factor at 300 K, or is left out if it's over 0.04 eV away and flat in some direction. A polaron's mass is the conductivity mass times the factor that Feynman's whole solution gives for the ellipsoid that best fits its band."]}, "run_times": {"this_property": ["r²SCAN DFPT Γ-point phonons, permittivity and Born charges with their ground state (6 atoms, 128 k-points, further k-points of its own for the field's response): 58 s on 4 vCPUs (AMD EPYC).", "r²SCAN single point with band energies, 3 runs (6 atoms, 72 k-points): from 6 s (bands at 1 k-point) to 14 s (bands at 99 k-points) on 4 vCPUs (AMD EPYC), summing to 29 s.", "r²SCAN single point with band energies (6 atoms, 72 k-points, bands at 169 k-points): 36 s on 4 vCPUs (Intel Xeon).", "Together these used 8.2 vCPU-minutes."]}}